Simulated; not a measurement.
{"formula": "Sr2Ni4GeP3", "space_group": "P4mm", "property": "orbital make-up of the electronic states", "method": {"name": "r²SCAN, with Löwdin's projections of the states", "program": "our DFT code", "known_error": "In our tests on 61 crystals, our DFT code and VASP agreed within 0.05 eV on a centre and 1 point on a share nine times in ten, but another choice of orbitals often changes a share by 10 to 60% of itself, and typically moves a centre by 0.1 eV, or by 0.3 for an early metal's d and 0.7 for a metal's p."}, "notes": ["Our DFT code projects the states on free atoms' orbitals, made orthogonal by Löwdin's method, and our own script averages over energy, so counts and shares are approximate.", "A shell's centre is the mean energy of the middle 80% of its filled states, over all its element's atoms, and its marks are the means around their 10% and 90% points. Its count includes its share of the bonds, so a formally empty shell has one too.", "Energies are from the Fermi level, and states are counted down to −12 eV, or −17 for Ge 4s, Ge 4p and P 3p. A shell may have gaps between its marks, so its centre is a mean and needn't be a level. Weight in a distant band can pull a mark far out, and the centre too.", "Densities of states are of both spins, and are converged to about 5%, except beside narrow peaks and in dips. Those at the Fermi level are averaged over about 0.1 eV, so beside a steep edge they take in its tail.", "The rest of the states lies in shells that aren't named, such as most elements' outer s, or in no orbital, as between the atoms. Most metals' empty p shells aren't projected on, so their neighbours' counts and shares take in part of that weight.", "The empty d shell of Sr is projected on for the shares, and not for the counts.", "The d shell of Sr is wide enough to take in part of the neighbours' states, so its weight at the Fermi level can be too high."], "structure": {"cell": {"a": 3.961, "c": 10.782}, "sites": [["Sr", "1a", 0, 0, 0], ["Sr", "1b", 0.5, 0.5, 0.4889], ["Ni", "2c", 0.5, 0, 0.2509], ["Ni", "2c", 0.5, 0, 0.7492], ["Ge", "1a", 0, 0, 0.6352], ["P", "1a", 0, 0, 0.3512], ["P", "1b", 0.5, 0.5, 0.1521], ["P", "1b", 0.5, 0.5, 0.8417]], "relaxed_in": "r²SCAN", "starting_structure": "a calculated one, made by putting other elements into a structure from the Materials Project or the Crystallography Open Database and relaxing it with the learned potential PET-OMat"}, "values": {"filled_shells": {"Ni 3d": {"electrons_per_atom": 8.9, "centre_eV": -2.38, "lower_mark_eV": -4.3, "upper_mark_eV": -0.8}, "Ge 4s": {"electrons_per_atom": 1.6, "centre_eV": -9.12, "lower_mark_eV": -9.9, "upper_mark_eV": -4.1}, "Ge 4p": {"electrons_per_atom": 3.2, "centre_eV": -3.3, "lower_mark_eV": -5.5, "upper_mark_eV": -0.7}, "P 3p": {"electrons_per_atom": 4.1, "centre_eV": -4.11, "lower_mark_eV": -5.8, "upper_mark_eV": -0.9}}, "states_at_the_fermi_level_per_eV_per_atom": 0.6, "mean_states_per_eV_per_atom_in_ranges_from_the_fermi_level": {"−1.5 to 0 eV": 0.66, "−0.3 to 0 eV": 0.65, "0 to 0.3 eV": 0.55, "0 to 1.5 eV": 0.43}, "shares_at_the_fermi_level_percent": {"Ni 3d": 48, "P 3p": 25, "Sr 4d": 13, "Ge 4p": 6, "Ge 4s": 1, "the rest": 7}, "states_at_the_fermi_level_per_eV_per_atom_of_its_element": {"Sr 4d": 0.39, "Ni 3d": 0.71, "Ge 4s": 0.049, "Ge 4p": 0.38, "P 3p": 0.49}}, "ground_state": {"method": "r²SCAN", "program": "our DFT code", "energy_above_hull_meV_per_atom": 32, "magnetic_order": "none"}, "notes_on_the_results": {"notes": ["Within 1.5 eV of the Fermi level the density of states, per eV and atom and averaged over about 0.1 eV, is highest (1.00) at −0.70 eV. It stays above half of that from −0.97 to +0.28 eV. Within 1.5 eV of the Fermi level it is lowest (0.33) at the upper end of that range."]}, "run_times": {"this_property": ["Our DFT code, r²SCAN single point with density of states, 2 runs (10 atoms, 324 k-points, 1,734-point k-mesh for the density of states): 26 to 32 s each on 16 vCPUs (AMD EPYC).", "Of these, the runs added for the analysis of the shells (methods run: r²SCAN) used 8.5 vCPU-minutes.", "Of these, the runs added for the analysis of the Fermi level (methods run: r²SCAN) used 6.9 vCPU-minutes.", "A calculation may also rest on runs that weren't added for it."]}}